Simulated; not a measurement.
{"formula": "ZrRuP", "space_group": "Pnma", "property": "surface energy and work function", "of": {"face": "(2 1 0)", "termination": "P, with Zr at 0.24 Å beneath it as cut"}, "method": {"name": "r²SCAN on a slab", "program": "dft", "known_error": "In our r²SCAN tests, work functions were 0.2 eV too low on average and up to 0.7 (37 faces of 16 crystals), and five elements' mean surface energies within 21% of measurement; compounds' are untested."}, "notes": ["The surface stress is rough: in our test on one face of a metal, it went from 0.8 to 1.9 N/m with the mesh and the thickness.", "The slab is bare and stoichiometric. A learned potential (PET-OMat) chose its cut and starting positions, from which r²SCAN relaxed it. A reconstruction may have been missed, and no other thickness was tried."], "caution": "The crystal's structure or ground state is in some doubt; see the notes after the results.", "values": {"surface_energy_J_per_m2": 1.91, "work_function_eV": 3.99, "tensile_surface_stress_averaged_over_directions_N_per_m": 1.8, "outer_atoms_move_out_from_slab_middle_A": {"P": -0.02}}, "structure": {"cell": {"a": 6.452, "b": 3.88, "c": 7.314}, "sites": [["Zr", "4c", 0.0214, 0.25, 0.1821], ["Ru", "4c", 0.1505, 0.25, 0.5608], ["P", "4c", 0.2758, 0.25, 0.8796]], "relaxed_in": "r²SCAN", "starting_structure": "a calculated one from the Materials Project", "slab": {"atoms": 60, "thickness_A": 12.4, "surface_cell": {"a": 7.31, "b": 10.09, "gamma": 90.0}}}, "ground_state": {"method": "r²SCAN", "program": "dft", "energy_above_hull_meV_per_atom": 0, "magnetic_order": "none"}, "notes_on_the_results": {"notes": ["The cut breaks 16.3 Zr–Ru (2.92 to 3.01 Å), 10.8 Ru–P (2.40 to 2.46 Å), 10.8 Zr–P (2.75 to 2.77 Å), 8.1 Zr–Zr (3.31 to 3.38 Å) and 2.7 Ru–Ru (2.89 Å) bonds per nm², for the two new faces together.", "The remaining notes are on the crystal's structure and ground state.", "Learned potentials relaxed some other structures of this formula and put them higher, and DFT didn't calculate them, so one may still be lower."]}, "run_times": {"this_property": ["The learned potential PET-OMat, first guess at the structure, which DFT may not use (12 atoms): 12 s on 4 vCPUs (Intel Xeon).", "The learned potential PET-OMat, screening and relaxations of candidate slabs, 3 runs (at most 112 atoms): from 35 s (1 face) to 2.2 min (13 faces) on 16 vCPUs, summing to 3.6 min.", "r²SCAN relaxation in a fixed cell, 3 runs (cell with vacuum): from 30 s (24 atoms, 50 k-points, 7 steps) to 77 s (60 atoms, 20 k-points, 6 steps) on 16 vCPUs (AMD EPYC), summing to 2.3 min.", "r²SCAN single point, 6 runs: from 17 s (12 atoms, 1,134 k-points) to 93 s (60 atoms, 48 k-points, cell with vacuum) on 16 vCPUs (AMD EPYC), summing to 3.8 min.", "Together these used 2.6 vCPU-hours.", "These runs were for 3 cuts of its faces together."]}}